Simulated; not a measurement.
{"formula": "BaYBS4", "space_group": "P2_1/m", "property": "electric field gradients and quadrupole couplings", "method": {"name": "r²SCAN", "program": "dft", "known_error": "In our tests on 74 crystals, 83 quadrupole couplings of various elements lay typically 10% from the measured ones, and within 25% four times in five, though small ones can be far off."}, "notes": ["The gradients are for atoms at rest. Vzz is the tensor's principal value of largest size. A coupling is the size of eQVzz/h, for the isotope's tabulated quadrupole moment Q (Stone, IAEA, INDC(NDS)-0833, 2021). A site's number counts its element's sites in the structure's order.", "The remaining notes are on the crystal's structure and ground state.", "The gap in r²SCAN is typically 20 to 30% too narrow, by our tests."], "caution": "Some of these results are doubtful; see the notes after them.", "structure": {"cell": {"a": 6.126, "b": 6.415, "c": 8.344, "beta": 108.53}, "sites": [["Ba", "2e", 0.2181, 0.25, 0.4262], ["Y", "2e", 0.2715, 0.25, 0.9491], ["B", "2e", 0.7096, 0.25, 0.8168], ["S", "2e", 0.8937, 0.25, 0.0534], ["S", "2e", 0.8946, 0.25, 0.6628], ["S", "4f", 0.4916, 0.5098, 0.2249]], "relaxed_in": "r²SCAN", "starting_structure": "a calculated one from the Alexandria database"}, "values": {"sites": {"Ba": {"Vzz_1e21_V_per_m2": 7.29, "asymmetry": 0.16, "isotope": "137Ba", "quadrupole_coupling_size_MHz": 41.6, "highest_NQR_line_MHz": 20.9}, "Y": {"Vzz_1e21_V_per_m2": -5.93, "asymmetry": 1.0}, "B": {"Vzz_1e21_V_per_m2": -0.199, "asymmetry": 0.97, "Vzz_axis": "along b", "isotope": "11B", "quadrupole_coupling_size_MHz": 0.196, "highest_NQR_line_MHz": 0.112}, "S1": {"Vzz_1e21_V_per_m2": 9.06, "asymmetry": 0.04, "isotope": "33S", "quadrupole_coupling_size_MHz": 15.2, "highest_NQR_line_MHz": 7.61}, "S2": {"Vzz_1e21_V_per_m2": 9.64, "asymmetry": 0.14, "isotope": "33S", "quadrupole_coupling_size_MHz": 16.2, "highest_NQR_line_MHz": 8.12}, "S3": {"Vzz_1e21_V_per_m2": 7.98, "asymmetry": 0.01, "isotope": "33S", "quadrupole_coupling_size_MHz": 13.4, "highest_NQR_line_MHz": 6.7}}}, "ground_state": {"method": "r²SCAN", "program": "dft", "energy_above_hull_meV_per_atom": 35, "magnetic_order": "none"}, "notes_on_the_results": {"notes": ["By Löwdin's projections, B's p orbital along the axis of Vzz holds 0.78 electrons, and the two across it 0.77 each on average. These counts move charge from anions to cations, so they compare only between sites with like neighbours, and to about 0.03 electron. In our tests an imbalance of under 0.2 electron followed the gradient poorly.", "Where the asymmetry is near 1, Vzz's sign and axis say little."]}, "run_times": {"this_property": ["r²SCAN single point with electric field gradients (14 atoms, 120 k-points): 17 s on 4 vCPUs (AMD EPYC).", "r²SCAN single point (14 atoms, 120 k-points): 28 s on 4 vCPUs (AMD EPYC).", "Together these used 3.0 vCPU-minutes."]}}